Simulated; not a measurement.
{"formula": "CuGeO3", "space_group": "C2/m", "property": "magnetic ground state among collinear orders", "method": {"name": "r²SCAN+U+rVV10 (U = 3 eV on Cu)", "program": "dft", "known_error": "It can choose the wrong order, or give one to a crystal that really has none, and on three antiferromagnets of divalent Cu in our tests, r²SCAN with a U made the strongest coupling 1.3 to 1.9 times the measured one. Its competing phases and elements may have used any of our builds. Put on one zero, their energies agreed within 0.13 meV per atom in nine of ten, but about one magnetic run in fifty ended in another state."}, "notes": ["The moments are spins alone, and a site's is that within a sphere whose radius is about 0.4 of its atom's shortest bond.", "In our tests on ten oxides and oxychlorides of divalent Cu, the gap in r²SCAN with a U missed measured ones by 0.4 eV on average, and was from 1.0 too narrow to 0.4 too wide."], "caution": "Some of these results are doubtful; see the notes after them.", "structure": {"cell": {"a": 11.325, "b": 2.972, "c": 6.784, "beta": 101.43}, "sites": [["Cu", "4i", 0.1221, 0, 0.421], ["Ge", "4i", 0.3873, 0, 0.1722], ["O", "4i", 0.1489, 0, 0.9642], ["O", "4i", 0.319, 0, 0.3856], ["O", "4i", 0.4556, 0, 0.7397]], "relaxed_in": "r²SCAN+U+rVV10 (U = 3 eV on Cu)", "starting_structure": "a calculated one from the Alexandria database"}, "values": {"magnetic_order": "antiferromagnetic", "kind_of_order_is_decided_in_this_method": true, "net_moment_μB_per_formula_unit": 0.0, "site_moments_μB": {"Cu": [0.72, -0.72]}, "list_of_orders": [{"order": "the ground state's order (spins opposed in all of the Cu–Cu pairs at 2.97 Å, all at 3.16 Å, half at 3.24 Å, none at 5.84 Å and half at 5.86 Å)", "energy_meV_per_magnetic_atom": -2.1}, {"order": "spins opposed in all of the Cu–Cu pairs at 2.97 Å, all at 3.16 Å, half at 3.24 Å, all at 5.84 Å and half at 5.86 Å", "energy_meV_per_magnetic_atom": -2.1}, {"order": "spins opposed in none of the Cu–Cu pairs at 2.97 Å, all at 3.16 Å, none at 3.24 Å, all at 5.84 Å and all at 5.86 Å", "energy_meV_per_magnetic_atom": -2.0}, {"order": "spins opposed in none of the Cu–Cu pairs at 2.97 Å, all at 3.16 Å, none at 3.24 Å, none at 5.84 Å and all at 5.86 Å", "energy_meV_per_magnetic_atom": -2.0}, {"order": "parallel spins", "energy_meV_per_magnetic_atom": 0}]}, "ground_state": {"method": "r²SCAN+U+rVV10", "program": "dft", "energy_above_hull_meV_per_atom": 77}, "notes_on_the_results": {"notes": ["By their coarse meshes of k-points, the list's energies can be several meV off.", "Another structure of this formula, one from the Materials Project in space group Pmma, lies 33 meV per atom below the crystal.", "Spins are opposed in all of the Cu–Cu pairs at 2.97 Å and in all at 3.16 Å. The spins form (1 1 −1) layers 1.1 to 1.6 Å apart, two up and two down.", "This is the lowest state found from 18 collinear starts. The list's distances and energies, per Cu, are from rougher runs with fewer k-points, on the structure relaxed from parallel spins. With the two compared states relaxed and with the full k-points, this state lies 2.5 meV per Cu below parallel spins. The list leaves out further states, from −1.8 up.", "The electrons with a U may settle in several states, and this is the lowest that a search found in this cell."]}}